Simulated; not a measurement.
{"formula": "In2AlVO6", "space_group": "R3", "property": "phonon spectrum", "method": {"name": "harmonic phonons by finite displacements in r²SCAN+U", "program": "The DFT code for the forces and phonopy 4.13 for the interpolation, with our own scripts for the force constants and sums", "known_error": "In our tests of r²SCAN on magnetic insulators, mostly with a U, the highest optical frequency at Γ, without any longitudinal shift, was typically 1% from the measured one and at worst 35% (17 crystals), and the entropy, which lacks the spins' part, up to 22% too low (4)."}, "notes": ["The force constants are from frozen waves at 8 distinct wavevectors, on a superlattice that is at least 10 Å across.", "Its magnetic state has less symmetry than its space group, as has any distortion that comes with it, which can split modes, and where it makes two kinds of one named point, the softer is listed.", "The LO–TO splitting is from Born charges and ε∞ found by perturbation theory with PBEsol+U, on the crystal as relaxed in PBEsol+U, with a U of 2.4 eV on V, so the longitudinal modes and the highest frequency are less sure than the rest.", "The optical frequencies at Γ are without the shift of the longitudinal modes.", "The sums over the modes are given whether or not the crystal survives to each temperature, and leave out anharmonicity, thermal expansion and the spins' part.", "An instability between the calculated wavevectors could be missed, as could a weak one to a uniform strain.", "The Debye temperature is that of a Debye spectrum with the same mean frequency, and can lie far from the usual one, which rests on the sound waves.", "The dispersion's lines are in the reciprocal axes of the conventional cell, and run from Γ up to the wave that doubles the primitive cell. A point with * is interpolated, which is least sure for the lowest branches, and can make a real mode imaginary. At ζ = 0 the longitudinal modes have their shift for that direction. The moments make some equivalent directions unlike. Each line is only one of those, and its indices don't say which.", "Wavevectors q are in the reciprocal axes of the conventional cell.", "The remaining notes are on the crystal's structure and ground state.", "In our tests on oxides, the gap in r²SCAN with a U missed measured ones by 0.5 eV on average, and was about as often too wide as too narrow.", "r²SCAN+U can choose the wrong magnetic order, or give one to a crystal that really has none."], "structure": {"cell": {"a": 5.218, "c": 13.693}, "sites": [["In", "3a", 0, 0, 0], ["In", "3a", 0, 0, 0.4993], ["Al", "3a", 0, 0, 0.7159], ["V", "3a", 0, 0, 0.2168], ["O", "9b", 0.0541, 0.7173, 0.7854], ["O", "9b", 0.0639, 0.3574, 0.2897]], "relaxed_in": "r²SCAN+U (U = 1 eV on V)", "starting_structure": "a calculated one from the Alexandria database"}, "values": {"has_imaginary_modes": false, "highest_frequency_cm-1": 693, "optical_frequencies_at_gamma_cm-1": [147, 177, 178, 200, 246, 246, 284, 285, 313, 314, 327, 338, 340, 410, 411, 416, 435, 480, 481, 492, 530, 530, 537, 590, 623, 623, 679], "highest_longitudinal_frequency_at_gamma_cm-1": 682, "frequencies_at_zone_boundary_cm-1": {"q = (0, 1/2, 1)": [101, 122, 127, 134, 140, 181, 233, 239, 256, 281, 291, 314, 333, 346, 353, 364, 397, 422, 433, 445, 481, 507, 517, 540, 542, 579, 607, 630, 663, 670], "q = (1/2, 0, 1/2)": [105, 109, 123, 124, 146, 154, 243, 252, 270, 286, 303, 313, 331, 338, 365, 376, 397, 410, 419, 449, 459, 469, 502, 525, 546, 560, 628, 640, 680, 682], "q = (0, 0, 3/2)": [108, 109, 123, 123, 132, 141, 270, 270, 273, 289, 290, 306, 327, 327, 369, 370, 397, 398, 418, 462, 476, 476, 551, 564, 564, 578, 587, 587, 678, 693]}, "dispersion_cm-1": {"(ζ, 0, 0)": {"ζ = 0": [0, 0, 0, 147, 177, 179, 200, 246, 257, 285, 290, 314, 327, 330, 338, 355, 410, 416, 421, 435, 480, 492, 529, 530, 537, 590, 622, 623, 678, 679], "ζ = 3/4*": [94, 101, 127, 140, 150, 155, 230, 262, 276, 277, 293, 318, 325, 346, 356, 370, 391, 406, 424, 461, 478, 498, 510, 541, 545, 572, 611, 620, 675, 682], "ζ = 3/2": [101, 122, 127, 134, 140, 181, 233, 239, 256, 281, 291, 314, 333, 346, 353, 364, 397, 422, 433, 445, 481, 507, 517, 540, 542, 579, 607, 630, 663, 670]}, "(ζ, ζ, 0)": {"ζ = 0": [0, 0, 0, 147, 177, 179, 200, 246, 257, 285, 290, 314, 327, 330, 338, 355, 410, 416, 421, 435, 481, 492, 529, 530, 537, 590, 622, 623, 678, 679], "ζ = 1/3*": [109, 114, 122, 127, 146, 154, 236, 250, 274, 284, 301, 313, 331, 340, 367, 373, 402, 417, 429, 446, 457, 476, 508, 532, 546, 567, 624, 642, 670, 673], "ζ = 1/2": [101, 122, 127, 134, 140, 181, 233, 239, 256, 281, 291, 314, 333, 346, 353, 364, 397, 422, 433, 445, 481, 507, 517, 540, 542, 579, 607, 630, 663, 670]}, "(0, 0, ζ)": {"ζ = 0": [0, 0, 0, 147, 177, 178, 227, 246, 246, 284, 285, 313, 314, 338, 340, 385, 410, 411, 430, 455, 480, 481, 520, 530, 530, 590, 623, 623, 668, 682], "ζ = 3/4*": [64, 66, 108, 142, 154, 159, 234, 252, 261, 279, 290, 319, 322, 347, 353, 368, 387, 423, 428, 462, 470, 487, 533, 536, 543, 584, 609, 614, 673, 688], "ζ = 3/2": [108, 109, 123, 123, 132, 141, 270, 270, 273, 289, 290, 306, 327, 327, 369, 370, 397, 398, 418, 462, 476, 476, 551, 564, 564, 578, 587, 587, 678, 693]}}, "density_of_states": {"bin_width_cm-1": 40, "percent_of_modes": [0, 1, 6, 11, 2, 3, 8, 9, 8, 7, 8, 6, 6, 7, 4, 6, 6, 1]}, "mean_frequency_cm-1": 374, "mean_frequency_by_element_cm-1": {"In": 170, "Al": 390, "V": 300, "O": 451}, "debye_temperature_of_the_mean_frequency_K": 717, "widest_gap_cm-1": 20, "branch_groups": [{"branches": 6, "range_cm-1": [0, 181], "kinetic_energy_percent": {"In": 80, "O": 11}}, {"branches": 22, "range_cm-1": [200, 643], "kinetic_energy_percent": {"O": 71, "Al": 12, "V": 12}}, {"branches": 2, "range_cm-1": [663, 693], "kinetic_energy_percent": {"O": 88}}], "zero_point_energy_meV_per_atom": 69.5, "vibrational_free_energy_meV_per_atom": {"50 K": 69, "100 K": 68, "200 K": 61, "298 K": 47, "600 K": -32, "1000 K": -193}, "vibrational_entropy_J_per_K_mol_atoms": {"50 K": 0.8, "100 K": 3.5, "200 K": 10.6, "298 K": 17.3, "600 K": 32.1, "1000 K": 44.3}, "isochoric_heat_capacity_J_per_K_mol_atoms": {"50 K": 2.1, "100 K": 6.4, "200 K": 14.4, "298 K": 18.7, "600 K": 23.1, "1000 K": 24.2}, "isochoric_specific_heat_at_298_K_J_per_g_K": 0.465, "mean_on_site_force_constant_N_per_m": {"In": 267, "Al": 264, "V": 309, "O": 211}, "rms_displacement_along_one_axis_at_298_K_Å": {"In": 0.064, "Al": 0.062, "V": 0.058, "O": 0.071}, "rms_displacement_along_one_axis_at_0_K_Å": {"In": 0.033, "Al": 0.043, "V": 0.036, "O": 0.052}, "rms_displacement_by_axis_at_298_K_Å": {"In": {"c": 0.07, "perpendicular to c": 0.06}, "Al": {"c": 0.065, "perpendicular to c": 0.061}, "V": {"c": 0.061, "perpendicular to c": 0.057}, "O": {"c": 0.076, "perpendicular to c": 0.069}}}, "ground_state": {"method": "r²SCAN+U", "program": "dft", "energy_above_hull_meV_per_atom": 57, "magnetic_order": "antiferromagnetic"}, "notes_on_the_results": {"notes": ["The zone's boundary is listed only where a wave doubles the cell. The softest mode there has 82% of its kinetic energy on In and 10% on O, and moves the atoms mostly along c. In moves furthest.", "The forces are those of its calculated antiferromagnetic order at 0 K."]}, "run_times": {"this_property": ["r²SCAN+U single point, 280 runs (spin-polarised): from 13 s (20 atoms, 108 k-points) to 2.5 min (40 atoms, 54 k-points) on 16 vCPUs, summing to 3.2 h.", "PBEsol+U single point, 4 runs (20 atoms, spin-polarised): from 9 s (24 k-points, light settings) to 27 s (60 k-points) on 4 vCPUs (AMD EPYC), summing to 75 s.", "PBEsol+U single point, 2 runs (20 atoms, spin-polarised): 26 s (196 k-points) and 38 s (192 k-points) on 16 vCPUs (AMD EPYC).", "PBEsol+U search for the lowest filling of the orbitals, 2 runs (20 atoms, 18 k-points, spin-polarised, light settings): 10 to 43 s each on 4 vCPUs (AMD EPYC).", "PBEsol+U relaxation, 2 runs (20 atoms, spin-polarised): 17 s (60 k-points, 5 steps) and 21 s (108 k-points, 2 steps) on 16 vCPUs (AMD EPYC).", "PBEsol+U single point with band energies, 2 runs (20 atoms, 196 k-points, spin-polarised): 24 s (bands at 29 k-points) and 48 s (bands at 285 k-points) on 16 vCPUs (AMD EPYC).", "PBEsol+U DFPT permittivity and Born charges with their ground state (20 atoms, 108 k-points, further k-points of its own for the field's response, spin-polarised): 2.0 min on 16 vCPUs (AMD EPYC).", "phonopy, phonon spectrum and thermal properties from given force constants (10 atoms): 6 s on 4 vCPUs (AMD EPYC).", "phonopy, phonon density of states from given force constants (10 atoms): 3 s on 4 vCPUs (AMD EPYC).", "phonopy, phonon dispersion from given force constants (10 atoms): 1 s on 4 vCPUs (AMD EPYC).", "Together these used 52 vCPU-hours."]}}